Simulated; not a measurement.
{"formula": "Ti6Mn5Ir", "space_group": "Immm", "property": "Mössbauer parameters", "of": {"nucleus": "193Ir"}, "method": {"name": "r²SCAN", "program": "dft", "known_error": "These runs use the DFT code's usual PAW data, as the ground state did."}, "notes": ["The hyperfine field rests on the calculated magnetic order, leaves out its orbital and dipolar parts, which can be as large, and isn't given as a value. It has hardly been tested at this nucleus, and may be several times off.", "Spin–orbit coupling is left out, which can move the gradients at and beside Ir. In our tests it moved some heavy elements' by next to nothing, and Bi's in Bi₂Se₃ by over half.", "The gradients are those of the magnetic state, whose order, uneven filling of the orbitals or slight distortion can give a site a gradient or an asymmetry that the structure's symmetry forbids.", "The remaining notes are on the crystal's structure and ground state.", "r²SCAN can give a metal moments that are too large, or that the real one lacks, and can choose the wrong order."], "caution": "Some of these results are doubtful; see the notes after them.", "structure": {"cell": {"a": 4.27, "b": 6.042, "c": 12.769}, "sites": [["Ti", "4g", 0, 0.2438, 0], ["Ti", "8l", 0, 0.2531, 0.3312], ["Mn", "2b", 0, 0.5, 0.5], ["Mn", "4i", 0, 0, 0.1665], ["Mn", "4j", 0.5, 0, 0.3316], ["Ir", "2c", 0.5, 0.5, 0]], "relaxed_in": "r²SCAN", "starting_structure": "a calculated one from the Alexandria database"}, "values": {"sites": {"Ir": {"isomer_shift_mm_per_s": 2.04, "quadrupole_splitting_mm_per_s": -0.09, "contact_hyperfine_field_T": null}}}, "ground_state": {"method": "r²SCAN", "program": "dft", "energy_above_hull_meV_per_atom": 0, "magnetic_order": "ferrimagnetic"}, "notes_on_the_results": {"notes": ["The parameters are for atoms at rest. Velocities are for the γ ray of 73 keV. The splitting has the sign of eQVzz, for the ground level's tabulated quadrupole moment Q of +751 mb (Stone, IAEA, INDC(NDS)-0833, 2021).", "At Ir, a coarser mesh of k-points changes the quadrupole splitting by 0.04 mm/s.", "So its gradient, in 10²¹ V/m², isn't given as a value: Vzz = −0.59 along c and η = 0.48.", "At Ir the calculation gives a contact hyperfine field of −0.5 T, counted as positive along the crystal's net spin moment.", "By Löwdin's projections in the DFT code, Ir's d orbitals hold 7.99 electrons, and dxy + dx²−y² − (dxz + dyz)/2 − dz² is −0.01, with z along the axis of Vzz. These counts move charge from anions to cations, so they compare only between sites with like neighbours, and to about 0.03 electron. A positive imbalance makes Vzz more positive, but uneven p orbitals, which aren't counted, often outweigh it.", "The isomer shift is against Ir metal, from the density at the nucleus by a straight line that is fitted to the measured shifts of 7 sites. So few sites make the known error itself unsure, and five of them are complex ions, which we calculated in salts of our own choice."]}, "run_times": {"this_property": ["r²SCAN single point with electric field gradients (12 atoms, 1,125 k-points, spin-polarised): 2.6 min on 16 vCPUs (Intel Xeon).", "r²SCAN single point with electric field gradients on a coarser k-mesh as a check (12 atoms, 540 k-points, spin-polarised): 4.0 min on 4 vCPUs (Intel Xeon).", "r²SCAN single point (12 atoms, 540 k-points, spin-polarised): 51 s on 16 vCPUs (AMD EPYC).", "Together these used 72 vCPU-minutes."]}}